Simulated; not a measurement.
{"series": "on β-Si₃N₄(0001) with 6.0 NH₂ and 6.0 NH per nm²: a precursor of Ti binds at N–H and loses OMe as MeOH", "what_changes": "the rest of the precursor", "about": "These values are gathered from the members' own records, and the series may have further members that aren't given here. A pair of members is compared in the methods that have both. The methods disagree on it if two put it in opposite orders, each by more than any stated margin, and it's otherwise too close to tell if one is within that margin. Signs are counted likewise. A percentage is null where the mean size is within the margin. Agreement between methods doesn't show that they're right.", "quantities": [{"quantity": "the barrier from the lowest earlier minimum on the surface to the saddle, in eV", "methods_and_checks": ["Plane-wave PAW DFT on slabs in VASP 6.6.1, with no zero-point terms. A learned potential proposed the structures, r²SCAN+rVV10 converged them, and any other method is a single point on those. This sort of step missed our check against measurements. Against 4 measured apparent activation energies, of silanes with silica's OH and of water with Al–CH₃, with zero-point terms added, r²SCAN+rVV10 was off by 0.27 eV on average (31% of their mean size), and too low in 2. On the same structures the error was 0.26 eV (30%) in HSE06-D3(BJ), 0.28 eV (33%) in rev-vdW-DF2, 0.48 eV (56%) in RPBE. Of 5 differences over 0.3 eV between those cases, r²SCAN+rVV10 had the right sign in 3, and was off by 0.45 eV (55%) on average. One reference was measured in supercritical CO₂, and one is our slope through two measured rates. No barrier of a metal precursor, or on a nitride, was checked. As a rough test of energies, one molecule's ligand exchanges in r²SCAN+rVV10 released this share of a whole cycle's measured heat, which includes the film's condensation: 72% for Al₂O₃. These checks, and any counts of repeated searches, are from calculations in our DFT code, another code. On our DFT code's structures for 81 cases, VASP's barriers and energies differed from that code's by a mean 0.016 eV in r²SCAN+rVV10 (1.4% of their mean size), by 0.009 eV or less in HSE06-D3(BJ) and RPBE (under 1%), and by 0.031 eV in rev-vdW-DF2 (3%). In the 38 quickest of 64 cases that were repeated whole, r²SCAN+rVV10's values differed by a median 0.013 eV (1%). But three of those searches ended with another path or site, and had values up to fourfold, or 1.5 eV, apart. RPBE has no dispersion term, so can put a state that dispersion binds, as it does a large adsorbed molecule, far too high. The methods' agreement is therefore also counted without it. A value “on a cluster” is a hybrid's on the slab, corrected to the named method on a cluster that is cut from it, and so isn't independent of that hybrid's."], "members": [{"member": "Ti(C₅Me₅)(OMe)₃", "r²SCAN+rVV10": 1.31, "HSE06-D3(BJ)": 1.42, "rev-vdW-DF2": 1.4, "RPBE": 2.45, "ωB97M-V on a cluster": 1.43}, {"member": "Ti(OMe)₄ monomer", "r²SCAN+rVV10": 0.71, "HSE06-D3(BJ)": 0.66, "rev-vdW-DF2": 0.65, "RPBE": 0.61, "ωB97M-V on a cluster": 0.77}], "agreement": {"margin": 0.03, "all methods but RPBE and ωB97M-V on a cluster": {"on_each_member's_sign": {"agree": 2, "disagree": 0}, "on_each_pair's_order": {"agree": 1, "disagree": 0}}, "all methods": {"on_each_member's_sign": {"agree": 2, "disagree": 0}, "on_each_pair's_order": {"agree": 1, "disagree": 0}}, "HSE06-D3(BJ) against r²SCAN+rVV10": {"on_each_member's_sign": {"agree": 2, "disagree": 0}, "on_each_pair's_order": {"agree": 1, "disagree": 0}, "mean_difference": 0.03, "mean_absolute_difference_as_percent_of_the_mean_size": 7.9, "mean_absolute_difference_in_changes_between_members_as_percent_of_their_mean_size": 26.7}, "rev-vdW-DF2 against r²SCAN+rVV10": {"on_each_member's_sign": {"agree": 2, "disagree": 0}, "on_each_pair's_order": {"agree": 1, "disagree": 0}, "mean_difference": 0.015, "mean_absolute_difference_as_percent_of_the_mean_size": 7.4, "mean_absolute_difference_in_changes_between_members_as_percent_of_their_mean_size": 25.0}, "RPBE against r²SCAN+rVV10": {"on_each_member's_sign": {"agree": 2, "disagree": 0}, "on_each_pair's_order": {"agree": 1, "disagree": 0}, "mean_difference": 0.52, "mean_absolute_difference_as_percent_of_the_mean_size": 61.4, "mean_absolute_difference_in_changes_between_members_as_percent_of_their_mean_size": 206.7}, "ωB97M-V on a cluster against r²SCAN+rVV10": {"on_each_member's_sign": {"agree": 2, "disagree": 0}, "on_each_pair's_order": {"agree": 1, "disagree": 0}, "mean_difference": 0.09, "mean_absolute_difference_as_percent_of_the_mean_size": 8.9, "mean_absolute_difference_in_changes_between_members_as_percent_of_their_mean_size": 10.0}}}, {"quantity": "the largest rise on the whole way from the reactants to the products, any desorption included, in eV", "methods_and_checks": ["Plane-wave PAW DFT on slabs in VASP 6.6.1, with no zero-point terms. A learned potential proposed the structures, r²SCAN+rVV10 converged them, and any other method is a single point on those. This sort of step missed our check against measurements. Against 4 measured apparent activation energies, of silanes with silica's OH and of water with Al–CH₃, with zero-point terms added, r²SCAN+rVV10 was off by 0.27 eV on average (31% of their mean size), and too low in 2. On the same structures the error was 0.26 eV (30%) in HSE06-D3(BJ), 0.28 eV (33%) in rev-vdW-DF2, 0.48 eV (56%) in RPBE. Of 5 differences over 0.3 eV between those cases, r²SCAN+rVV10 had the right sign in 3, and was off by 0.45 eV (55%) on average. One reference was measured in supercritical CO₂, and one is our slope through two measured rates. No barrier of a metal precursor, or on a nitride, was checked. As a rough test of energies, one molecule's ligand exchanges in r²SCAN+rVV10 released this share of a whole cycle's measured heat, which includes the film's condensation: 72% for Al₂O₃. These checks, and any counts of repeated searches, are from calculations in our DFT code, another code. On our DFT code's structures for 81 cases, VASP's barriers and energies differed from that code's by a mean 0.016 eV in r²SCAN+rVV10 (1.4% of their mean size), by 0.009 eV or less in HSE06-D3(BJ) and RPBE (under 1%), and by 0.031 eV in rev-vdW-DF2 (3%). In the 38 quickest of 64 cases that were repeated whole, r²SCAN+rVV10's values differed by a median 0.013 eV (1%). But three of those searches ended with another path or site, and had values up to fourfold, or 1.5 eV, apart. RPBE has no dispersion term, so can put a state that dispersion binds, as it does a large adsorbed molecule, far too high. The methods' agreement is therefore also counted without it. A value “on a cluster” is a hybrid's on the slab, corrected to the named method on a cluster that is cut from it, and so isn't independent of that hybrid's."], "members": [{"member": "Ti(C₅Me₅)(OMe)₃", "r²SCAN+rVV10": 1.31, "HSE06-D3(BJ)": 1.42, "rev-vdW-DF2": 1.4, "RPBE": 2.79, "ωB97M-V on a cluster": 1.43}, {"member": "Ti(OMe)₄ monomer", "r²SCAN+rVV10": 1.07, "HSE06-D3(BJ)": 0.81, "rev-vdW-DF2": 0.9, "RPBE": 1.35, "ωB97M-V on a cluster": 0.88}], "agreement": {"margin": 0.03, "all methods but RPBE and ωB97M-V on a cluster": {"on_each_member's_sign": {"agree": 2, "disagree": 0}, "on_each_pair's_order": {"agree": 1, "disagree": 0}}, "all methods": {"on_each_member's_sign": {"agree": 2, "disagree": 0}, "on_each_pair's_order": {"agree": 1, "disagree": 0}}, "HSE06-D3(BJ) against r²SCAN+rVV10": {"on_each_member's_sign": {"agree": 2, "disagree": 0}, "on_each_pair's_order": {"agree": 1, "disagree": 0}, "mean_difference": -0.075, "mean_absolute_difference_as_percent_of_the_mean_size": 15.5, "mean_absolute_difference_in_changes_between_members_as_percent_of_their_mean_size": 154.2}, "rev-vdW-DF2 against r²SCAN+rVV10": {"on_each_member's_sign": {"agree": 2, "disagree": 0}, "on_each_pair's_order": {"agree": 1, "disagree": 0}, "mean_difference": -0.04, "mean_absolute_difference_as_percent_of_the_mean_size": 10.9, "mean_absolute_difference_in_changes_between_members_as_percent_of_their_mean_size": 108.3}, "RPBE against r²SCAN+rVV10": {"on_each_member's_sign": {"agree": 2, "disagree": 0}, "on_each_pair's_order": {"agree": 1, "disagree": 0}, "mean_difference": 0.88, "mean_absolute_difference_as_percent_of_the_mean_size": 73.9, "mean_absolute_difference_in_changes_between_members_as_percent_of_their_mean_size": 500.0}, "ωB97M-V on a cluster against r²SCAN+rVV10": {"on_each_member's_sign": {"agree": 2, "disagree": 0}, "on_each_pair's_order": {"agree": 1, "disagree": 0}, "mean_difference": -0.035, "mean_absolute_difference_as_percent_of_the_mean_size": 13.0, "mean_absolute_difference_in_changes_between_members_as_percent_of_their_mean_size": 129.2}}}, {"quantity": "the saddle's energy from the gas, in eV", "methods_and_checks": ["Plane-wave PAW DFT on slabs in VASP 6.6.1, with no zero-point terms. A learned potential proposed the structures, r²SCAN+rVV10 converged them, and any other method is a single point on those. This sort of step missed our check against measurements. Against 4 measured apparent activation energies, of silanes with silica's OH and of water with Al–CH₃, with zero-point terms added, r²SCAN+rVV10 was off by 0.27 eV on average (31% of their mean size), and too low in 2. On the same structures the error was 0.26 eV (30%) in HSE06-D3(BJ), 0.28 eV (33%) in rev-vdW-DF2, 0.48 eV (56%) in RPBE. Of 5 differences over 0.3 eV between those cases, r²SCAN+rVV10 had the right sign in 3, and was off by 0.45 eV (55%) on average. One reference was measured in supercritical CO₂, and one is our slope through two measured rates. No barrier of a metal precursor, or on a nitride, was checked. As a rough test of energies, one molecule's ligand exchanges in r²SCAN+rVV10 released this share of a whole cycle's measured heat, which includes the film's condensation: 72% for Al₂O₃. These checks, and any counts of repeated searches, are from calculations in our DFT code, another code. On our DFT code's structures for 81 cases, VASP's barriers and energies differed from that code's by a mean 0.016 eV in r²SCAN+rVV10 (1.4% of their mean size), by 0.009 eV or less in HSE06-D3(BJ) and RPBE (under 1%), and by 0.031 eV in rev-vdW-DF2 (3%). In the 38 quickest of 64 cases that were repeated whole, r²SCAN+rVV10's values differed by a median 0.013 eV (1%). But three of those searches ended with another path or site, and had values up to fourfold, or 1.5 eV, apart. RPBE has no dispersion term, so can put a state that dispersion binds, as it does a large adsorbed molecule, far too high. The methods' agreement is therefore also counted without it. A value “on a cluster” is a hybrid's on the slab, corrected to the named method on a cluster that is cut from it, and so isn't independent of that hybrid's."], "members": [{"member": "Ti(C₅Me₅)(OMe)₃", "r²SCAN+rVV10": 0.39, "HSE06-D3(BJ)": 0.43, "rev-vdW-DF2": 0.59, "RPBE": 2.79, "ωB97M-V on a cluster": 0.45}, {"member": "Ti(OMe)₄ monomer", "r²SCAN+rVV10": -0.27, "HSE06-D3(BJ)": -0.27, "rev-vdW-DF2": -0.09, "RPBE": 1.35, "ωB97M-V on a cluster": -0.2}], "agreement": {"margin": 0.03, "all methods but RPBE and ωB97M-V on a cluster": {"on_each_member's_sign": {"agree": 2, "disagree": 0}, "on_each_pair's_order": {"agree": 1, "disagree": 0}}, "all methods": {"on_each_member's_sign": {"agree": 1, "disagree": 1}, "on_each_pair's_order": {"agree": 1, "disagree": 0}}, "HSE06-D3(BJ) against r²SCAN+rVV10": {"on_each_member's_sign": {"agree": 2, "disagree": 0}, "on_each_pair's_order": {"agree": 1, "disagree": 0}, "mean_difference": 0.02, "mean_absolute_difference_as_percent_of_the_mean_size": 6.1, "mean_absolute_difference_in_changes_between_members_as_percent_of_their_mean_size": 6.1}, "rev-vdW-DF2 against r²SCAN+rVV10": {"on_each_member's_sign": {"agree": 2, "disagree": 0}, "on_each_pair's_order": {"agree": 1, "disagree": 0}, "mean_difference": 0.19, "mean_absolute_difference_as_percent_of_the_mean_size": 57.6, "mean_absolute_difference_in_changes_between_members_as_percent_of_their_mean_size": 3.0}, "RPBE against r²SCAN+rVV10": {"on_each_member's_sign": {"agree": 1, "disagree": 1}, "on_each_pair's_order": {"agree": 1, "disagree": 0}, "mean_difference": 2.01, "mean_absolute_difference_as_percent_of_the_mean_size": 609.1, "mean_absolute_difference_in_changes_between_members_as_percent_of_their_mean_size": 118.2}, "ωB97M-V on a cluster against r²SCAN+rVV10": {"on_each_member's_sign": {"agree": 2, "disagree": 0}, "on_each_pair's_order": {"agree": 1, "disagree": 0}, "mean_difference": 0.065, "mean_absolute_difference_as_percent_of_the_mean_size": 19.7, "mean_absolute_difference_in_changes_between_members_as_percent_of_their_mean_size": 1.5}}}, {"quantity": "the adsorption energy, in eV", "methods_and_checks": ["Plane-wave PAW DFT on slabs in VASP 6.6.1, with no zero-point terms. A learned potential proposed the structures, r²SCAN+rVV10 converged them, and any other method is a single point on those. This sort of step missed our check against measurements. Against 4 measured apparent activation energies, of silanes with silica's OH and of water with Al–CH₃, with zero-point terms added, r²SCAN+rVV10 was off by 0.27 eV on average (31% of their mean size), and too low in 2. On the same structures the error was 0.26 eV (30%) in HSE06-D3(BJ), 0.28 eV (33%) in rev-vdW-DF2, 0.48 eV (56%) in RPBE. Of 5 differences over 0.3 eV between those cases, r²SCAN+rVV10 had the right sign in 3, and was off by 0.45 eV (55%) on average. One reference was measured in supercritical CO₂, and one is our slope through two measured rates. No barrier of a metal precursor, or on a nitride, was checked. As a rough test of energies, one molecule's ligand exchanges in r²SCAN+rVV10 released this share of a whole cycle's measured heat, which includes the film's condensation: 72% for Al₂O₃. These checks, and any counts of repeated searches, are from calculations in our DFT code, another code. On our DFT code's structures for 81 cases, VASP's barriers and energies differed from that code's by a mean 0.016 eV in r²SCAN+rVV10 (1.4% of their mean size), by 0.009 eV or less in HSE06-D3(BJ) and RPBE (under 1%), and by 0.031 eV in rev-vdW-DF2 (3%). In the 38 quickest of 64 cases that were repeated whole, r²SCAN+rVV10's values differed by a median 0.013 eV (1%). But three of those searches ended with another path or site, and had values up to fourfold, or 1.5 eV, apart. RPBE has no dispersion term, so can put a state that dispersion binds, as it does a large adsorbed molecule, far too high. The methods' agreement is therefore also counted without it. A value “on a cluster” is a hybrid's on the slab, corrected to the named method on a cluster that is cut from it, and so isn't independent of that hybrid's."], "members": [{"member": "Ti(C₅Me₅)(OMe)₃", "r²SCAN+rVV10": -0.93, "HSE06-D3(BJ)": -0.99, "rev-vdW-DF2": -0.81, "RPBE": 0.34, "ωB97M-V on a cluster": -0.97}, {"member": "Ti(OMe)₄ monomer", "r²SCAN+rVV10": -0.98, "HSE06-D3(BJ)": -0.93, "rev-vdW-DF2": -0.74, "RPBE": 0.75, "ωB97M-V on a cluster": -0.97}], "agreement": {"margin": 0.03, "all methods but RPBE and ωB97M-V on a cluster": {"on_each_member's_sign": {"agree": 2, "disagree": 0}, "on_each_pair's_order": {"agree": 0, "disagree": 1}}, "all methods": {"on_each_member's_sign": {"agree": 0, "disagree": 2}, "on_each_pair's_order": {"agree": 0, "disagree": 1}}, "HSE06-D3(BJ) against r²SCAN+rVV10": {"on_each_member's_sign": {"agree": 2, "disagree": 0}, "on_each_pair's_order": {"agree": 0, "disagree": 1}, "mean_difference": -0.005, "mean_absolute_difference_as_percent_of_the_mean_size": 5.8, "mean_absolute_difference_in_changes_between_members_as_percent_of_their_mean_size": 220.0}, "rev-vdW-DF2 against r²SCAN+rVV10": {"on_each_member's_sign": {"agree": 2, "disagree": 0}, "on_each_pair's_order": {"agree": 0, "disagree": 1}, "mean_difference": 0.18, "mean_absolute_difference_as_percent_of_the_mean_size": 18.8, "mean_absolute_difference_in_changes_between_members_as_percent_of_their_mean_size": 240.0}, "RPBE against r²SCAN+rVV10": {"on_each_member's_sign": {"agree": 0, "disagree": 2}, "on_each_pair's_order": {"agree": 0, "disagree": 1}, "mean_difference": 1.5, "mean_absolute_difference_as_percent_of_the_mean_size": 157.1, "mean_absolute_difference_in_changes_between_members_as_percent_of_their_mean_size": 920.0}, "ωB97M-V on a cluster against r²SCAN+rVV10": {"on_each_member's_sign": {"agree": 2, "disagree": 0}, "on_each_pair's_order": {"agree": 0, "disagree": 0, "too_close_to_tell": 1}, "mean_difference": -0.015, "mean_absolute_difference_as_percent_of_the_mean_size": 2.6, "mean_absolute_difference_in_changes_between_members_as_percent_of_their_mean_size": 100.0}}}, {"quantity": "the reaction energy, in eV", "methods_and_checks": ["Plane-wave PAW DFT on slabs in VASP 6.6.1, with no zero-point terms. A learned potential proposed the structures, r²SCAN+rVV10 converged them, and any other method is a single point on those. This sort of step missed our check against measurements. Against 4 measured apparent activation energies, of silanes with silica's OH and of water with Al–CH₃, with zero-point terms added, r²SCAN+rVV10 was off by 0.27 eV on average (31% of their mean size), and too low in 2. On the same structures the error was 0.26 eV (30%) in HSE06-D3(BJ), 0.28 eV (33%) in rev-vdW-DF2, 0.48 eV (56%) in RPBE. Of 5 differences over 0.3 eV between those cases, r²SCAN+rVV10 had the right sign in 3, and was off by 0.45 eV (55%) on average. One reference was measured in supercritical CO₂, and one is our slope through two measured rates. No barrier of a metal precursor, or on a nitride, was checked. As a rough test of energies, one molecule's ligand exchanges in r²SCAN+rVV10 released this share of a whole cycle's measured heat, which includes the film's condensation: 72% for Al₂O₃. These checks, and any counts of repeated searches, are from calculations in our DFT code, another code. On our DFT code's structures for 81 cases, VASP's barriers and energies differed from that code's by a mean 0.016 eV in r²SCAN+rVV10 (1.4% of their mean size), by 0.009 eV or less in HSE06-D3(BJ) and RPBE (under 1%), and by 0.031 eV in rev-vdW-DF2 (3%). In the 38 quickest of 64 cases that were repeated whole, r²SCAN+rVV10's values differed by a median 0.013 eV (1%). But three of those searches ended with another path or site, and had values up to fourfold, or 1.5 eV, apart. RPBE has no dispersion term, so can put a state that dispersion binds, as it does a large adsorbed molecule, far too high. The methods' agreement is therefore also counted without it. A value “on a cluster” is a hybrid's on the slab, corrected to the named method on a cluster that is cut from it, and so isn't independent of that hybrid's."], "members": [{"member": "Ti(C₅Me₅)(OMe)₃", "r²SCAN+rVV10": 0.12, "HSE06-D3(BJ)": -0.07, "rev-vdW-DF2": 0.24, "RPBE": 1.64, "ωB97M-V on a cluster": -0.03}, {"member": "Ti(OMe)₄ monomer", "r²SCAN+rVV10": 0.09, "HSE06-D3(BJ)": -0.12, "rev-vdW-DF2": 0.17, "RPBE": 0.91, "ωB97M-V on a cluster": -0.09}], "agreement": {"margin": 0.03, "all methods but RPBE and ωB97M-V on a cluster": {"on_each_member's_sign": {"agree": 0, "disagree": 2}, "on_each_pair's_order": {"agree": 0, "disagree": 0, "too_close_to_tell": 1}}, "all methods": {"on_each_member's_sign": {"agree": 0, "disagree": 2}, "on_each_pair's_order": {"agree": 0, "disagree": 0, "too_close_to_tell": 1}}, "HSE06-D3(BJ) against r²SCAN+rVV10": {"on_each_member's_sign": {"agree": 0, "disagree": 2}, "on_each_pair's_order": {"agree": 0, "disagree": 0, "too_close_to_tell": 1}, "mean_difference": -0.2, "mean_absolute_difference_as_percent_of_the_mean_size": 190.5, "mean_absolute_difference_in_changes_between_members_as_percent_of_their_mean_size": null}, "rev-vdW-DF2 against r²SCAN+rVV10": {"on_each_member's_sign": {"agree": 2, "disagree": 0}, "on_each_pair's_order": {"agree": 0, "disagree": 0, "too_close_to_tell": 1}, "mean_difference": 0.1, "mean_absolute_difference_as_percent_of_the_mean_size": 95.2, "mean_absolute_difference_in_changes_between_members_as_percent_of_their_mean_size": null}, "RPBE against r²SCAN+rVV10": {"on_each_member's_sign": {"agree": 2, "disagree": 0}, "on_each_pair's_order": {"agree": 0, "disagree": 0, "too_close_to_tell": 1}, "mean_difference": 1.17, "mean_absolute_difference_as_percent_of_the_mean_size": 1114.3, "mean_absolute_difference_in_changes_between_members_as_percent_of_their_mean_size": null}, "ωB97M-V on a cluster against r²SCAN+rVV10": {"on_each_member's_sign": {"agree": 0, "disagree": 1, "too_close_to_tell": 1}, "on_each_pair's_order": {"agree": 0, "disagree": 0, "too_close_to_tell": 1}, "mean_difference": -0.165, "mean_absolute_difference_as_percent_of_the_mean_size": 157.1, "mean_absolute_difference_in_changes_between_members_as_percent_of_their_mean_size": null}}}]}